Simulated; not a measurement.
{"formula": "C3H10N2TeZn", "space_group": "Pbcm", "property": "electric field gradients and quadrupole couplings", "method": {"name": "r²SCAN+rVV10", "program": "dft", "known_error": "In our tests on 74 crystals, 83 quadrupole couplings of various elements lay typically 10% from the measured ones, and within 25% four times in five, though small ones can be far off."}, "notes": ["The gradients are for atoms at rest. Vzz is the tensor's principal value of largest size. A coupling is the size of eQVzz/h, for the isotope's tabulated quadrupole moment Q (Stone, IAEA, INDC(NDS)-0833, 2021). A site's number counts its element's sites in the structure's order.", "Spin–orbit coupling is left out, which can move the gradients at and beside Te. In our tests it moved some heavy elements' by next to nothing, and Bi's in Bi₂Se₃ by over half.", "Our tests had no ²H, and no ¹⁴N in a molecule. Where water or a CH₃, NH₃ or NH₄ group turns, a measured coupling is an average, and can be far smaller.", "The remaining notes are on the crystal's structure and ground state.", "The gap in r²SCAN+rVV10 is typically 20 to 30% too narrow, by our tests."], "caution": "Some of these results are doubtful; see the notes after them.", "structure": {"cell": {"a": 9.835, "b": 6.961, "c": 10.195}, "sites": [["N", "8e", 0.2053, 0.0432, 0.108], ["H", "4d", 0.3893, 0.2523, 0.25], ["H", "4d", 0.4812, 0.578, 0.25], ["H", "8e", 0.1765, 0.4966, 0.5151], ["H", "8e", 0.1846, 0.1868, 0.1163], ["H", "8e", 0.3705, 0.6436, 0.6204], ["H", "8e", 0.4078, 0.0752, 0.0399], ["Zn", "4d", 0.0881, 0.9063, 0.25], ["C", "4d", 0.4082, 0.097, 0.25], ["C", "8e", 0.353, 0.0119, 0.1231], ["Te", "4d", 0.154, 0.5469, 0.25]], "relaxed_in": "r²SCAN+rVV10", "starting_structure": "a measured one from the Crystallography Open Database"}, "values": {"sites": {"N": {"Vzz_1e21_V_per_m2": -6.54, "asymmetry": 0.38, "Vzz_axis": "at 64° to the line to its nearest atom, an H", "isotope": "14N", "quadrupole_coupling_size_MHz": 3.23, "highest_NQR_line_MHz": 2.73}, "H1": {"Vzz_1e21_V_per_m2": 2.63, "asymmetry": 0.03, "isotope": "2H", "quadrupole_coupling_size_MHz": 0.182, "highest_NQR_line_MHz": 0.138}, "H2": {"Vzz_1e21_V_per_m2": 2.64, "asymmetry": 0.03, "isotope": "2H", "quadrupole_coupling_size_MHz": 0.183, "highest_NQR_line_MHz": 0.138}, "H3": {"Vzz_1e21_V_per_m2": 3.11, "asymmetry": 0.11, "isotope": "2H", "quadrupole_coupling_size_MHz": 0.215, "highest_NQR_line_MHz": 0.167}, "H4": {"Vzz_1e21_V_per_m2": 3.3, "asymmetry": 0.1, "isotope": "2H", "quadrupole_coupling_size_MHz": 0.228, "highest_NQR_line_MHz": 0.177}, "H5": {"Vzz_1e21_V_per_m2": 2.65, "asymmetry": 0.05, "isotope": "2H", "quadrupole_coupling_size_MHz": 0.183, "highest_NQR_line_MHz": 0.14}, "H6": {"Vzz_1e21_V_per_m2": 2.67, "asymmetry": 0.05, "isotope": "2H", "quadrupole_coupling_size_MHz": 0.185, "highest_NQR_line_MHz": 0.141}, "Zn": {"Vzz_1e21_V_per_m2": 2.32, "asymmetry": 0.43, "isotope": "67Zn", "quadrupole_coupling_size_MHz": 6.83, "highest_NQR_line_MHz": 1.98}, "C1": {"Vzz_1e21_V_per_m2": -0.67, "asymmetry": 0.99}, "C2": {"Vzz_1e21_V_per_m2": 2.55, "asymmetry": 0.22}, "Te": {"Vzz_1e21_V_per_m2": -17.6, "asymmetry": 0.71}}}, "ground_state": {"method": "r²SCAN+rVV10", "program": "dft", "energy_above_hull_meV_per_atom": 51, "magnetic_order": "none"}, "notes_on_the_results": {"notes": ["By Löwdin's projections, N's p orbital along the axis of Vzz holds 1.71 electrons, and the two across it 1.28 each on average. These counts move charge from anions to cations, so they compare only between sites with like neighbours, and to about 0.03 electron. In our tests such counts followed large changes of a gradient, but not always those of about 10%.", "Where the asymmetry is near 1, Vzz's sign and axis say little."]}, "run_times": {"this_property": ["r²SCAN+rVV10 single point with electric field gradients (68 atoms, 54 k-points): 18 s on 16 vCPUs (AMD EPYC).", "r²SCAN+rVV10 single point (68 atoms, 54 k-points): 32 s on 16 vCPUs (AMD EPYC).", "Together these used 13 vCPU-minutes."]}}